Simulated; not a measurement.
{"material": "amorphous SiO₂/largely crystalline HfO₂ with an oxide layer of 75% Zr and 25% Ce", "family": "dipole layers between amorphous silica and largely crystalline hafnia", "design": {"dopant": "Ce", "codopant": "Zr", "share": 75}, "added_cations_1e14_per_cm2": {"Ce": 1.81, "Zr": 5.44}, "method": "Learned potentials made this structure. NEP89 quenched the two films, and PET-MAD relaxed them, and then, with every mass set to 25 u, melted the middle of the stack at 5000 K, held it at 3200 K for 4.5 ps, cooled it to 1400 K in 9 ps and then to 100 K, and relaxed it. r²SCAN at 500 eV (PAW, Γ point, dipole correction) then relaxed it for up to 12 steps, towards 0.12 eV/Å. Atoms tagged 0 stayed where the potentials put them, and those tagged 2 moved as one body. The undoped stacks' and crystalline oxides' values were calculated beforehand in the DFT code, with the same PAW files. A threshold shift is the vacuum step of a blank, which is the same stack with a layer of HfO₂, less this stack's.", "check_against_measurements": "This method missed its check: for six elements, differences between mean shifts were 0.32 V off, where 0.25 was allowed and predicting no change gives 0.44. That supports a large change's direction, and not its size. The other quantities are unchecked. No measured shift was compared for Ce. No measured shift was compared for Zr.", "limits": "There is no silicon channel, gate metal or fixed charge, and the layer was put at the interface by hand. The potentials have no explicit long-range electrostatics. PET-MAD's energies favour large dipoles more than r²SCAN's do, so it probably exaggerates differences between layers. The slab's free faces can set its gap. The melt's height is fixed by an assumed volume for each oxide, which the added thickness mostly repeats.", "note": "This is one small glass. Its step scatters from glass to glass by 0.6 to 1.2 V, depending on the layer, so only the mean of many is a prediction. A state's shares are as the DFT code divides it among the atoms, and another division would give other shares.", "zero_of_the_shifts": "The blank only adds HfO₂ to HfO₂, which should shift nothing, yet its vacuum step lies 0.26 ± 0.05 V from that of the stack with no layer, for an unknown cause. So the zero of these shifts is unsure by about that much, and those from the blank were mostly more negative than the measured ones.", "threshold_shift_of_all_cells_V": {"mean": -0.289, "standard_error": 0.06, "cells": 124, "mean_from_the_stack_with_no_layer": -0.02}, "r2SCAN": {"vacuum_step_hafnia_less_silica_eV": -1.478, "slab_gap_eV": 1.889, "highest_filled_state_shares": {"O": 0.95, "Si": 0.01, "Hf": 0.02, "Zr": 0.01, "Ce": 0.01}, "lowest_empty_state_shares": {"O": 0.05, "Si": 0.0, "Hf": 0.0, "Zr": 0.0, "Ce": 0.95}, "threshold_shift_V": -0.114, "largest_force_left_eV_per_angstrom": 0.072, "dopants": {"Ce": {"effective_coordination_number": 5.19, "oxygen_bond_angstrom": 2.234, "share_of_its_oxygens_on_Si": 0.09, "share_of_its_oxygens_on_Hf": 0.82}, "Zr": {"effective_coordination_number": 4.43, "oxygen_bond_angstrom": 2.04, "share_of_its_oxygens_on_Si": 0.48, "share_of_its_oxygens_on_Hf": 0.4}}, "Si_O_Si_bridges": 42, "oxygens_on_one_Si": 12, "O_O_bonds": 0}, "structure_from_the_learned_potentials": {"cell_angstrom": [10.5, 10.5, 29.0], "elements": "O O O Si O Si O Si O O O Si Si O Si O Si O O Si O O O Si Si O O O Si Si O Si O Si O Si O Si O Si O O Si O Si O O O O Si O O O O O O O O O O Si O Si O Si O O O O O Si O O O O O Hf O Hf Hf Hf Hf O O O O Hf O O Hf O O Hf O O Hf O O Hf O O O Hf O O O O Hf O Hf Hf O O O Hf O Hf O Hf O Hf O O Hf O O O O O O O O O O Hf Hf O Hf O Hf O O Hf O Zr O O O O O O O O Zr O Zr Zr Zr O Ce Ce O Zr O O O O O", "tags": "000101100101110000010110110111000110101010011011010010101100001101010001111121112211212122222212221121112121221222111212111222212112112122122112111111111111111111111111", "positions_angstrom": [[5.747, 2.725, 7.512], [1.735, 3.892, 5.544], [0.318, 4.396, 7.69], [6.25, 3.06, 9.059], [6.294, 5.914, 7.373], [2.815, 2.084, 12.839], [2.222, 3.802, 9.412], [0.259, 4.372, 6.063], [9.318, 0.576, 5.282], [3.456, 2.62, 11.439], [5.131, 6.697, 5.277], [9.666, 9.487, 10.461], [1.06, 4.886, 9.119], [10.034, 2.914, 14.894], [8.843, 1.992, 5.942], [10.344, 5.91, 5.66], [7.461, 5.685, 8.475], [9.013, 8.357, 5.922], [1.593, 8.544, 7.646], [6.777, 8.022, 10.445], [6.5, 4.325, 5.322], [5.653, 8.868, 9.624], [10.109, 9.665, 12.033], [5.953, 2.95, 5.924], [1.6, 7.937, 9.115], [6.085, 7.708, 11.923], [3.918, 0.04, 8.509], [0.37, 5.114, 10.608], [0.396, 6.006, 12.011], [4.247, 8.957, 8.854], [9.634, 3.344, 5.452], [9.035, 6.769, 6.124], [1.346, 0.962, 8.315], [0.712, 3.745, 14.198], [4.934, 3.783, 9.629], [6.416, 5.857, 5.743], [0.302, 8.47, 9.899], [2.049, 9.017, 6.164], [5.147, 10.215, 15.421], [10.226, 0.905, 8.345], [7.104, 6.572, 9.78], [4.352, 7.884, 7.616], [3.193, 3.701, 6.272], [1.642, 6.365, 8.841], [3.52, 3.861, 10.394], [0.735, 9.336, 5.306], [3.018, 8.406, 9.828], [9.514, 6.836, 11.963], [9.304, 1.963, 7.511], [6.796, 1.643, 11.859], [8.743, 6.346, 7.697], [9.842, 10.011, 7.619], [6.353, 2.927, 12.737], [4.4, 3.028, 5.359], [8.142, 8.923, 10.415], [3.531, 5.275, 6.753], [2.458, 0.491, 12.85], [0.216, 5.082, 13.372], [7.236, 1.981, 5.607], [2.794, 10.474, 6.271], [9.833, 9.723, 6.018], [7.792, 6.409, 5.169], [9.045, 10.427, 13.093], [6.717, 1.979, 10.209], [3.943, 6.858, 6.379], [9.766, 0.512, 9.855], [7.516, 4.09, 8.792], [9.537, 0.755, 19.622], [2.828, 7.73, 5.566], [3.059, 2.506, 7.394], [2.815, 0.906, 7.624], [8.328, 1.174, 12.313], [2.004, 7.801, 20.243], [4.299, 0.776, 17.803], [1.416, 2.865, 13.027], [9.846, 7.78, 14.788], [0.41, 5.7, 23.401], [7.352, 5.058, 14.236], [7.594, 1.828, 19.653], [0.407, 2.446, 19.561], [2.162, 8.364, 22.296], [7.409, 5.7, 23.401], [4.058, 5.764, 18.888], [8.992, 5.826, 16.673], [7.411, 6.953, 21.817], [1.795, 0.901, 19.244], [9.16, 8.364, 22.299], [3.594, 3.265, 18.023], [7.408, 4.229, 22.013], [5.657, 3.113, 22.303], [0.409, 9.479, 22.013], [9.158, 4.552, 23.828], [7.411, 0.448, 23.407], [7.408, 1.702, 21.825], [6.918, 0.484, 18.448], [0.41, 0.447, 23.407], [5.664, 9.801, 23.828], [2.16, 4.55, 23.831], [5.362, 4.364, 18.103], [2.235, 3.09, 20.268], [7.412, 9.481, 22.01], [5.672, 8.15, 20.119], [7.524, 7.364, 19.612], [4.666, 8.149, 17.329], [5.655, 1.745, 23.779], [9.303, 8.263, 20.183], [2.158, 6.993, 23.769], [9.054, 4.442, 18.053], [5.66, 6.996, 23.771], [3.908, 5.7, 23.399], [6.147, 7.075, 16.667], [3.906, 4.227, 22.011], [9.158, 9.799, 23.831], [9.161, 1.743, 23.779], [9.579, 7.84, 16.723], [9.088, 3.178, 20.2], [3.311, 9.822, 16.641], [2.157, 1.74, 23.782], [0.361, 6.364, 19.802], [5.657, 4.555, 23.825], [3.672, 1.879, 19.512], [6.622, 5.954, 18.465], [3.785, 8.625, 13.132], [2.158, 3.11, 22.306], [0.409, 6.952, 21.816], [3.91, 6.953, 21.816], [2.162, 9.798, 23.826], [5.561, 2.722, 20.004], [9.162, 6.994, 23.773], [10.155, 9.838, 17.113], [7.748, 8.096, 17.635], [0.409, 1.7, 21.824], [4.483, 5.464, 13.605], [6.41, 7.734, 14.823], [9.158, 3.112, 22.305], [3.853, 7.624, 19.291], [3.907, 1.701, 21.824], [5.662, 8.364, 22.297], [10.069, 2.58, 17.661], [3.912, 0.448, 23.406], [3.914, 9.48, 22.012], [5.357, 5.247, 16.296], [6.195, 0.972, 16.676], [0.41, 4.227, 22.014], [3.902, 6.732, 12.317], [2.076, 1.04, 16.187], [2.584, 9.048, 18.259], [0.488, 4.57, 18.954], [3.509, 5.355, 10.993], [2.113, 9.006, 15.216], [1.833, 4.012, 15.373], [5.387, 2.754, 16.104], [5.843, 0.382, 12.293], [5.73, 9.359, 13.567], [10.2, 0.147, 14.222], [9.912, 1.226, 16.012], [1.684, 9.259, 13.398], [5.696, 4.008, 14.292], [0.399, 7.409, 18.134], [0.486, 9.663, 19.162], [8.289, 6.827, 13.704], [7.86, 9.381, 13.474], [3.12, 2.673, 16.076], [8.908, 5.827, 19.6], [3.814, 2.515, 14.076], [1.688, 7.051, 12.335], [7.31, 3.315, 18.166], [7.976, 1.054, 15.831]]}, "structure_after_r2SCAN": {"cell_angstrom": [10.5, 10.5, 29.0], "elements": "O O O Si O Si O Si O O O Si Si O Si O Si O O Si O O O Si Si O O O Si Si O Si O Si O Si O Si O Si O O Si O Si O O O O Si O O O O O O O O O O Si O Si O Si O O O O O Si O O O O O Hf O Hf Hf Hf Hf O O O O Hf O O Hf O O Hf O O Hf O O Hf O O O Hf O O O O Hf O Hf Hf O O O Hf O Hf O Hf O Hf O O Hf O O O O O O O O O O Hf Hf O Hf O Hf O O Hf O Zr O O O O O O O O Zr O Zr Zr Zr O Ce Ce O Zr O O O O O", "tags": "000101100101110000010110110111000110101010011011010010101100001101010001111121112211212122222212221121112121221222111212111222212112112122122112111111111111111111111111", "positions_angstrom": [[5.747, 2.725, 7.512], [1.735, 3.892, 5.544], [0.318, 4.396, 7.69], [6.214, 3.111, 9.025], [6.294, 5.914, 7.373], [2.641, 2.21, 12.64], [2.168, 3.857, 9.359], [0.259, 4.372, 6.063], [9.318, 0.576, 5.282], [3.41, 2.668, 11.283], [5.131, 6.697, 5.277], [9.631, 9.519, 10.442], [1.012, 4.938, 9.088], [9.848, 3.198, 14.586], [8.843, 1.992, 5.942], [10.344, 5.91, 5.66], [7.461, 5.685, 8.475], [9.013, 8.357, 5.922], [1.593, 8.544, 7.646], [6.763, 8.051, 10.386], [6.5, 4.325, 5.322], [5.691, 8.907, 9.522], [9.995, 9.737, 12.029], [5.953, 2.95, 5.924], [1.603, 7.967, 9.122], [5.987, 7.791, 11.82], [3.918, 0.04, 8.509], [0.241, 5.206, 10.518], [0.244, 6.187, 11.852], [4.256, 8.969, 8.829], [9.634, 3.344, 5.452], [9.035, 6.769, 6.124], [1.346, 0.962, 8.315], [0.602, 3.954, 13.956], [4.916, 3.9, 9.546], [6.416, 5.857, 5.743], [0.32, 8.544, 9.909], [2.049, 9.017, 6.164], [4.943, 10.392, 15.23], [10.226, 0.905, 8.345], [7.092, 6.58, 9.77], [4.352, 7.884, 7.616], [3.193, 3.701, 6.272], [1.619, 6.404, 8.822], [3.491, 3.94, 10.289], [0.735, 9.336, 5.306], [3.042, 8.403, 9.826], [9.35, 6.99, 11.842], [9.304, 1.963, 7.511], [6.66, 1.716, 11.742], [8.743, 6.346, 7.697], [9.842, 10.011, 7.619], [6.187, 3.027, 12.554], [4.4, 3.028, 5.359], [8.117, 8.961, 10.337], [3.531, 5.275, 6.753], [2.227, 0.636, 12.633], [0.076, 5.326, 13.239], [7.236, 1.981, 5.607], [2.794, 10.474, 6.271], [9.833, 9.723, 6.018], [7.792, 6.409, 5.169], [8.874, 10.555, 13.01], [6.621, 1.98, 10.108], [3.943, 6.858, 6.379], [9.755, 0.54, 9.847], [7.516, 4.09, 8.792], [9.152, 1.339, 19.338], [2.828, 7.73, 5.566], [3.059, 2.506, 7.394], [2.815, 0.906, 7.624], [8.19, 1.275, 12.174], [1.596, 8.37, 19.979], [3.913, 1.237, 17.456], [1.289, 3.101, 12.75], [9.691, 8.03, 14.652], [0.014, 6.323, 23.117], [7.223, 5.084, 14.072], [7.265, 2.347, 19.404], [0.032, 3.015, 19.268], [1.765, 8.988, 22.012], [7.013, 6.324, 23.117], [3.609, 6.241, 18.805], [8.35, 6.374, 16.41], [7.014, 7.576, 21.533], [1.422, 1.443, 18.989], [8.763, 8.987, 22.015], [3.296, 3.705, 17.76], [7.012, 4.852, 21.729], [5.26, 3.736, 22.019], [0.012, 10.102, 21.729], [8.762, 5.176, 23.544], [7.015, 1.071, 23.123], [7.011, 2.325, 21.541], [6.457, 0.962, 18.347], [0.013, 1.07, 23.123], [5.268, 10.424, 23.544], [1.763, 5.174, 23.547], [4.956, 4.885, 18.129], [1.879, 3.645, 19.973], [7.016, 10.105, 21.726], [5.278, 8.774, 19.861], [7.137, 7.991, 19.362], [4.312, 8.452, 17.107], [5.258, 2.368, 23.496], [8.906, 8.907, 19.906], [1.761, 7.616, 23.485], [8.616, 4.985, 17.838], [5.263, 7.619, 23.487], [3.512, 6.324, 23.115], [5.858, 7.369, 16.482], [3.51, 4.85, 21.727], [8.761, 10.422, 23.547], [8.765, 2.366, 23.496], [9.206, 8.365, 16.505], [8.727, 3.779, 19.928], [3.035, 10.126, 16.374], [1.76, 2.364, 23.498], [0.007, 6.869, 19.55], [5.26, 5.178, 23.541], [3.282, 2.372, 19.255], [6.222, 6.481, 18.405], [3.634, 8.758, 12.949], [1.761, 3.733, 22.022], [0.013, 7.575, 21.532], [3.513, 7.576, 21.532], [1.766, 10.422, 23.542], [5.138, 3.35, 19.766], [8.766, 7.617, 23.489], [9.805, 10.289, 16.94], [7.339, 8.64, 17.392], [0.013, 2.324, 21.54], [4.354, 5.634, 13.462], [6.242, 7.841, 14.62], [8.761, 3.736, 22.021], [3.485, 8.13, 19.081], [3.51, 2.325, 21.54], [5.266, 8.988, 22.013], [9.668, 3.136, 17.388], [3.515, 1.071, 23.122], [3.518, 10.104, 21.729], [5.11, 5.525, 16.235], [5.918, 1.221, 16.463], [0.013, 4.85, 21.73], [3.814, 6.868, 12.131], [1.746, 1.321, 15.915], [2.265, 9.561, 18.044], [0.099, 5.108, 18.669], [3.454, 5.433, 10.875], [1.902, 9.203, 15.0], [1.692, 4.218, 15.134], [5.188, 2.947, 15.796], [5.694, 0.473, 12.156], [5.583, 9.472, 13.432], [9.922, 0.416, 14.163], [9.653, 1.644, 15.804], [1.576, 9.35, 13.158], [5.523, 4.119, 14.091], [0.018, 7.883, 17.868], [0.149, 10.175, 18.943], [8.204, 6.857, 13.683], [7.694, 9.518, 13.389], [2.95, 2.868, 15.874], [8.559, 6.441, 19.336], [3.608, 2.62, 13.888], [1.564, 7.197, 12.122], [6.952, 3.836, 17.987], [7.705, 1.413, 15.685]]}, "run_times": ["melt and quench of 2 cells with the learned potential PET-MAD, 64 runs (168 atoms): 2,177 to 7,781 s each on 4 vCPUs (AMD EPYC, Intel Xeon).", "r²SCAN relaxation, 128 runs (168 atoms): 385 to 3,536 s each on 16 vCPUs (AMD EPYC, Intel Xeon).", "HSE06 single point, 4 runs (168 atoms): 550 to 2,776 s each on 16 vCPUs (AMD EPYC, Intel Xeon)."]}